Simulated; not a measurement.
{"formula": "ZrTi2In4", "space_group": "I4/mmm", "property": "optical response and colour of a metal", "method": {"name": "r²SCAN", "program": "dft", "known_error": "In our tests on 21 metals, its reflectance near 633 nm missed the measured one by 4 percentage points in the median, but by 19 to 28 in copper, TiN and AuAl₂, and in an earlier test by 38 in VN."}, "notes": ["The spectrum is that of independent particles, without local fields or spin–orbit coupling. The free electrons' damping isn't calculated, but taken as 0.1 eV. The transitions between bands are smeared by 0.1 eV, and their lifetimes, which would smooth peaks and dips, are left out.", "A reflectance is a flat surface's at normal incidence, and the colour is that of its mirror reflection in daylight. They and ε are means over polarisations. The film is free-standing and has that mean ε, and the sunlight is AM1.5G. The sphere is far smaller than the wavelength, and a value for a range is a mean over photon energy. The dip is the lowest clear local minimum from 390 to 750 nm, and its place is only rough.", "These are the figures of the magnetic order that is given, and can change much with that order. The plasma energy and colour can be far off if the moments are false.", "The lowest plasmon is taken as the first energy at which ε₁ rises through zero with an ε₂ under 2, or under 5 if that zero is sharp. The strongest peak of energy loss can lie far higher. Over 8 eV ε₁ often grazes zero, so the plasmon can be many eV wide, and another zero could have counted. Its energy hasn't been tested against measurement."], "caution": "The crystal's structure or ground state is in some doubt; see the notes after the results.", "values": {"unscreened_plasma_energy_of_free_electrons_eV": 3.09, "polarisation_of_plasmon_and_onset": "none, as they are those of the mean ε", "lowest_plasmon_eV": 13.45, "interband_onset_eV": null, "reflectance_percent": {"450 nm": 40, "550 nm": 48, "633 nm": 49, "650 nm": 48}, "permittivity_at_633_nm": {"ε1": 6.1, "ε2": 19}, "dip_in_reflectance": {"wavelength_nm": 440, "reflectance_percent": 39}, "interband_ε2": {"0.5 eV": 36, "0.75 eV": 29, "1 eV": 25, "1.25 eV": 22, "1.5 eV": 21, "2 eV": 19, "3 eV": 12, "5 eV": 16}, "colour_CIELAB": {"L*": 75, "a*": -1, "b*": 8, "C*": 8}, "sunlight_absorbed_by_an_opaque_piece_percent": 50, "daylight_through_a_10_nm_film_percent": 27, "width_of_hyperbolic_range_eV": 0.0, "absorption_of_a_small_sphere_in_water_um2_per_um3": {"400 to 700 nm": 14, "700 to 1350 nm": 5.7}, "mean_interband_ε2_from_800_to_2500_nm": 26}, "structure": {"cell": {"a": 7.105, "c": 5.779}, "sites": [["Zr", "2a", 0, 0, 0], ["Ti", "4d", 0, 0.5, 0.25], ["In", "8h", 0.2979, 0.2979, 0]], "relaxed_in": "r²SCAN", "starting_structure": "a calculated one from the Alexandria database"}, "ground_state": {"method": "r²SCAN", "program": "dft", "energy_above_hull_meV_per_atom": 70, "magnetic_order": "ferromagnetic", "kind_of_order_is_decided_in_this_method": false}, "notes_on_the_results": {"notes": ["The free electrons' plasma energy is 3.09 eV (3.0 across c and 3.2 along c). The mean ε₁ first rises through zero at 0.69 eV, but with an ε₂ of 33 that is too damped to count as a plasmon. The lowest zero that is sharp, or has little loss, is the plasmon at 13.45 eV.", "Up to 8 eV, the mean ε₂ of the transitions between bands has a local peak of 17 at 4.9 eV. It is already over 1 at 0.3 eV, the lowest energy that is looked at, so no onset is given. A clear window, in which it stays under 1 just above the plasmon, is looked for only where the plasmon lies under 5 eV.", "The absorption of a small sphere of it in water has no strong, clear peak between 0.5 and 5 eV, but rises to 34 μm² per μm³ by 5 eV. The sphere's plasmon needs ε₁ near −3.5 and a small ε₂.", "From 4.58 eV to 4.87 eV, ε₁ is negative for one polarisation and positive for another, and that is the widest of several such stretches. But to count as hyperbolic it has to be larger in size than ε₂ in both, and no such range is 0.05 eV wide. Within that stretch it comes nearest at 4.76 eV, where ε is −1.9 + 16i across c and 1.4 + 17i along c.", "The remaining notes are on the crystal's structure and ground state.", "The magnetic order is undecided, since the lowest states are too close to rank with confidence. DFT often gives a metal weak moments that the real one lacks, so this one's may not be real."]}, "run_times": {"this_property": ["r²SCAN single point with independent-particle optics (7 atoms, 768 k-points, 384-point k-mesh for the optics, 104 bands, k·p interpolation between the k-points, spin-polarised): 2.0 min on 4 vCPUs (AMD EPYC)."]}}